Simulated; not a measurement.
{"series": "on Ge(100)-(2×1), with one OH and one H on each dimer, and every OH on the same side of the row: SiH₂L₂ binds at O–H and loses L as HL", "what_changes": "the ligand L", "about": "These values are gathered from the members' own records, and the series may have further members that aren't given here. A pair of members is compared in the methods that have both. The methods disagree on it if two put it in opposite orders, each by more than any stated margin, and it's otherwise too close to tell if one is within that margin. Signs are counted likewise. A percentage is null where the mean size is within the margin. Agreement between methods doesn't show that they're right.", "quantities": [{"quantity": "the barrier from the lowest earlier minimum on the surface to the saddle, in eV", "methods_and_checks": [{"for": ["Cl"], "about": "Plane-wave PAW DFT on slabs in the DFT code, with no zero-point terms. A learned potential proposed the structures, r²SCAN+rVV10 converged them, and any other method is a single point on those. This sort of step missed our check against measurements. Against 4 measured apparent activation energies, of silanes with silica's OH and of water with Al–CH₃, with zero-point terms added, r²SCAN+rVV10 was off by 0.27 eV on average (31% of their mean size), and too low in 2. On the same structures the error was 0.26 eV (30%) in HSE06-D3(BJ), 0.28 eV (33%) in rev-vdW-DF2, 0.48 eV (56%) in RPBE. Of 5 differences over 0.3 eV between those cases, r²SCAN+rVV10 had the right sign in 3, and was off by 0.45 eV (55%) on average. One reference was measured in supercritical CO₂, and one is our slope through two measured rates. No barrier of a metal precursor, or on a nitride, was checked. As a rough test of energies, one molecule's ligand exchanges in r²SCAN+rVV10 released this share of a whole cycle's measured heat, which includes the film's condensation: 72% for Al₂O₃. RPBE has no dispersion term, so can put a state that dispersion binds, as it does a large adsorbed molecule, far too high. The methods' agreement is therefore also counted without it. A value “on a cluster” is a hybrid's on the slab, corrected to the named method on a cluster that is cut from it, and so isn't independent of that hybrid's."}, {"for": ["NEt₂"], "about": "Plane-wave PAW DFT on slabs in the DFT code, with no zero-point terms. A learned potential proposed the structures, r²SCAN+rVV10 converged them, and any other method is a single point on those. This sort of step missed our check against measurements. Against 4 measured apparent activation energies, of silanes with silica's OH and of water with Al–CH₃, with zero-point terms added, r²SCAN+rVV10 was off by 0.27 eV on average (31% of their mean size), and too low in 2. On the same structures the error was 0.26 eV (30%) in HSE06-D3(BJ), 0.28 eV (33%) in rev-vdW-DF2, 0.48 eV (56%) in RPBE. Of 5 differences over 0.3 eV between those cases, r²SCAN+rVV10 had the right sign in 3, and was off by 0.45 eV (55%) on average. One reference was measured in supercritical CO₂, and one is our slope through two measured rates. No barrier of a metal precursor, or on a nitride, was checked. As a rough test of energies, one molecule's ligand exchanges in r²SCAN+rVV10 released this share of a whole cycle's measured heat, which includes the film's condensation: 72% for Al₂O₃. RPBE has no dispersion term, so can put a state that dispersion binds, as it does a large adsorbed molecule, far too high. The methods' agreement is therefore also counted without it."}], "members": [{"member": "Cl", "note": "In its adsorbed state a bond of the gas is already over 20% longer.", "r²SCAN+rVV10": 0.23, "CCSD(T) on a cluster": 0.19, "HSE06-D3(BJ)": 0.23, "rev-vdW-DF2": 0.24, "RPBE": 0.46, "ωB97M-V": 0.2}, {"member": "NEt₂", "note": "Its own record lists a doubt.", "r²SCAN+rVV10": 0.45, "HSE06-D3(BJ)": 0.5, "rev-vdW-DF2": 0.4, "RPBE": 0.53, "ωB97M-V": 0.53}], "agreement": {"margin": 0.03, "all methods but CCSD(T) on a cluster and RPBE": {"on_each_member's_sign": {"agree": 2, "disagree": 0}, "on_each_pair's_order": {"agree": 1, "disagree": 0}}, "all methods": {"on_each_member's_sign": {"agree": 2, "disagree": 0}, "on_each_pair's_order": {"agree": 1, "disagree": 0}}, "HSE06-D3(BJ) against r²SCAN+rVV10": {"on_each_member's_sign": {"agree": 2, "disagree": 0}, "on_each_pair's_order": {"agree": 1, "disagree": 0}, "mean_difference": 0.025, "mean_absolute_difference_as_percent_of_the_mean_size": 7.4, "mean_absolute_difference_in_changes_between_members_as_percent_of_their_mean_size": 22.7}, "rev-vdW-DF2 against r²SCAN+rVV10": {"on_each_member's_sign": {"agree": 2, "disagree": 0}, "on_each_pair's_order": {"agree": 1, "disagree": 0}, "mean_difference": -0.02, "mean_absolute_difference_as_percent_of_the_mean_size": 8.8, "mean_absolute_difference_in_changes_between_members_as_percent_of_their_mean_size": 27.3}, "ωB97M-V against r²SCAN+rVV10": {"on_each_member's_sign": {"agree": 2, "disagree": 0}, "on_each_pair's_order": {"agree": 1, "disagree": 0}, "mean_difference": 0.025, "mean_absolute_difference_as_percent_of_the_mean_size": 16.2, "mean_absolute_difference_in_changes_between_members_as_percent_of_their_mean_size": 50.0}, "RPBE against r²SCAN+rVV10": {"on_each_member's_sign": {"agree": 2, "disagree": 0}, "on_each_pair's_order": {"agree": 1, "disagree": 0}, "mean_difference": 0.155, "mean_absolute_difference_as_percent_of_the_mean_size": 45.6, "mean_absolute_difference_in_changes_between_members_as_percent_of_their_mean_size": 68.2}}}, {"quantity": "the largest rise on the whole way from the reactants to the products, any desorption included, in eV", "methods_and_checks": [{"for": ["Cl"], "about": "Plane-wave PAW DFT on slabs in the DFT code, with no zero-point terms. A learned potential proposed the structures, r²SCAN+rVV10 converged them, and any other method is a single point on those. This sort of step missed our check against measurements. Against 4 measured apparent activation energies, of silanes with silica's OH and of water with Al–CH₃, with zero-point terms added, r²SCAN+rVV10 was off by 0.27 eV on average (31% of their mean size), and too low in 2. On the same structures the error was 0.26 eV (30%) in HSE06-D3(BJ), 0.28 eV (33%) in rev-vdW-DF2, 0.48 eV (56%) in RPBE. Of 5 differences over 0.3 eV between those cases, r²SCAN+rVV10 had the right sign in 3, and was off by 0.45 eV (55%) on average. One reference was measured in supercritical CO₂, and one is our slope through two measured rates. No barrier of a metal precursor, or on a nitride, was checked. As a rough test of energies, one molecule's ligand exchanges in r²SCAN+rVV10 released this share of a whole cycle's measured heat, which includes the film's condensation: 72% for Al₂O₃. RPBE has no dispersion term, so can put a state that dispersion binds, as it does a large adsorbed molecule, far too high. The methods' agreement is therefore also counted without it. A value “on a cluster” is a hybrid's on the slab, corrected to the named method on a cluster that is cut from it, and so isn't independent of that hybrid's."}, {"for": ["NEt₂"], "about": "Plane-wave PAW DFT on slabs in the DFT code, with no zero-point terms. A learned potential proposed the structures, r²SCAN+rVV10 converged them, and any other method is a single point on those. This sort of step missed our check against measurements. Against 4 measured apparent activation energies, of silanes with silica's OH and of water with Al–CH₃, with zero-point terms added, r²SCAN+rVV10 was off by 0.27 eV on average (31% of their mean size), and too low in 2. On the same structures the error was 0.26 eV (30%) in HSE06-D3(BJ), 0.28 eV (33%) in rev-vdW-DF2, 0.48 eV (56%) in RPBE. Of 5 differences over 0.3 eV between those cases, r²SCAN+rVV10 had the right sign in 3, and was off by 0.45 eV (55%) on average. One reference was measured in supercritical CO₂, and one is our slope through two measured rates. No barrier of a metal precursor, or on a nitride, was checked. As a rough test of energies, one molecule's ligand exchanges in r²SCAN+rVV10 released this share of a whole cycle's measured heat, which includes the film's condensation: 72% for Al₂O₃. RPBE has no dispersion term, so can put a state that dispersion binds, as it does a large adsorbed molecule, far too high. The methods' agreement is therefore also counted without it."}], "members": [{"member": "Cl", "note": "In its adsorbed state a bond of the gas is already over 20% longer.", "r²SCAN+rVV10": 0.47, "CCSD(T) on a cluster": 0.43, "HSE06-D3(BJ)": 0.47, "rev-vdW-DF2": 0.42, "RPBE": 0.71, "ωB97M-V": 0.44}, {"member": "NEt₂", "note": "Its own record lists a doubt.", "r²SCAN+rVV10": 0.45, "HSE06-D3(BJ)": 0.5, "rev-vdW-DF2": 0.4, "RPBE": 1.02, "ωB97M-V": 0.53}], "agreement": {"margin": 0.03, "all methods but CCSD(T) on a cluster and RPBE": {"on_each_member's_sign": {"agree": 2, "disagree": 0}, "on_each_pair's_order": {"agree": 0, "disagree": 0, "too_close_to_tell": 1}}, "all methods": {"on_each_member's_sign": {"agree": 2, "disagree": 0}, "on_each_pair's_order": {"agree": 0, "disagree": 0, "too_close_to_tell": 1}}, "HSE06-D3(BJ) against r²SCAN+rVV10": {"on_each_member's_sign": {"agree": 2, "disagree": 0}, "on_each_pair's_order": {"agree": 0, "disagree": 0, "too_close_to_tell": 1}, "mean_difference": 0.025, "mean_absolute_difference_as_percent_of_the_mean_size": 5.4, "mean_absolute_difference_in_changes_between_members_as_percent_of_their_mean_size": null}, "rev-vdW-DF2 against r²SCAN+rVV10": {"on_each_member's_sign": {"agree": 2, "disagree": 0}, "on_each_pair's_order": {"agree": 0, "disagree": 0, "too_close_to_tell": 1}, "mean_difference": -0.05, "mean_absolute_difference_as_percent_of_the_mean_size": 10.9, "mean_absolute_difference_in_changes_between_members_as_percent_of_their_mean_size": null}, "ωB97M-V against r²SCAN+rVV10": {"on_each_member's_sign": {"agree": 2, "disagree": 0}, "on_each_pair's_order": {"agree": 0, "disagree": 0, "too_close_to_tell": 1}, "mean_difference": 0.025, "mean_absolute_difference_as_percent_of_the_mean_size": 12.0, "mean_absolute_difference_in_changes_between_members_as_percent_of_their_mean_size": null}, "RPBE against r²SCAN+rVV10": {"on_each_member's_sign": {"agree": 2, "disagree": 0}, "on_each_pair's_order": {"agree": 0, "disagree": 0, "too_close_to_tell": 1}, "mean_difference": 0.405, "mean_absolute_difference_as_percent_of_the_mean_size": 88.0, "mean_absolute_difference_in_changes_between_members_as_percent_of_their_mean_size": null}}}, {"quantity": "the saddle's energy from the gas, in eV", "methods_and_checks": [{"for": ["Cl"], "about": "Plane-wave PAW DFT on slabs in the DFT code, with no zero-point terms. A learned potential proposed the structures, r²SCAN+rVV10 converged them, and any other method is a single point on those. This sort of step missed our check against measurements. Against 4 measured apparent activation energies, of silanes with silica's OH and of water with Al–CH₃, with zero-point terms added, r²SCAN+rVV10 was off by 0.27 eV on average (31% of their mean size), and too low in 2. On the same structures the error was 0.26 eV (30%) in HSE06-D3(BJ), 0.28 eV (33%) in rev-vdW-DF2, 0.48 eV (56%) in RPBE. Of 5 differences over 0.3 eV between those cases, r²SCAN+rVV10 had the right sign in 3, and was off by 0.45 eV (55%) on average. One reference was measured in supercritical CO₂, and one is our slope through two measured rates. No barrier of a metal precursor, or on a nitride, was checked. As a rough test of energies, one molecule's ligand exchanges in r²SCAN+rVV10 released this share of a whole cycle's measured heat, which includes the film's condensation: 72% for Al₂O₃. RPBE has no dispersion term, so can put a state that dispersion binds, as it does a large adsorbed molecule, far too high. The methods' agreement is therefore also counted without it. A value “on a cluster” is a hybrid's on the slab, corrected to the named method on a cluster that is cut from it, and so isn't independent of that hybrid's."}, {"for": ["NEt₂"], "about": "Plane-wave PAW DFT on slabs in the DFT code, with no zero-point terms. A learned potential proposed the structures, r²SCAN+rVV10 converged them, and any other method is a single point on those. This sort of step missed our check against measurements. Against 4 measured apparent activation energies, of silanes with silica's OH and of water with Al–CH₃, with zero-point terms added, r²SCAN+rVV10 was off by 0.27 eV on average (31% of their mean size), and too low in 2. On the same structures the error was 0.26 eV (30%) in HSE06-D3(BJ), 0.28 eV (33%) in rev-vdW-DF2, 0.48 eV (56%) in RPBE. Of 5 differences over 0.3 eV between those cases, r²SCAN+rVV10 had the right sign in 3, and was off by 0.45 eV (55%) on average. One reference was measured in supercritical CO₂, and one is our slope through two measured rates. No barrier of a metal precursor, or on a nitride, was checked. As a rough test of energies, one molecule's ligand exchanges in r²SCAN+rVV10 released this share of a whole cycle's measured heat, which includes the film's condensation: 72% for Al₂O₃. RPBE has no dispersion term, so can put a state that dispersion binds, as it does a large adsorbed molecule, far too high. The methods' agreement is therefore also counted without it."}], "members": [{"member": "Cl", "note": "In its adsorbed state a bond of the gas is already over 20% longer.", "r²SCAN+rVV10": -0.32, "CCSD(T) on a cluster": -0.29, "HSE06-D3(BJ)": -0.37, "rev-vdW-DF2": -0.27, "RPBE": 0.71, "ωB97M-V": -0.36}, {"member": "NEt₂", "note": "Its own record lists a doubt.", "r²SCAN+rVV10": -0.42, "HSE06-D3(BJ)": -0.43, "rev-vdW-DF2": -0.42, "RPBE": 1.02, "ωB97M-V": -0.37}], "agreement": {"margin": 0.03, "all methods but CCSD(T) on a cluster and RPBE": {"on_each_member's_sign": {"agree": 2, "disagree": 0}, "on_each_pair's_order": {"agree": 0, "disagree": 0, "too_close_to_tell": 1}}, "all methods": {"on_each_member's_sign": {"agree": 0, "disagree": 2}, "on_each_pair's_order": {"agree": 0, "disagree": 1}}, "HSE06-D3(BJ) against r²SCAN+rVV10": {"on_each_member's_sign": {"agree": 2, "disagree": 0}, "on_each_pair's_order": {"agree": 1, "disagree": 0}, "mean_difference": -0.03, "mean_absolute_difference_as_percent_of_the_mean_size": 8.1, "mean_absolute_difference_in_changes_between_members_as_percent_of_their_mean_size": 40.0}, "rev-vdW-DF2 against r²SCAN+rVV10": {"on_each_member's_sign": {"agree": 2, "disagree": 0}, "on_each_pair's_order": {"agree": 1, "disagree": 0}, "mean_difference": 0.025, "mean_absolute_difference_as_percent_of_the_mean_size": 6.8, "mean_absolute_difference_in_changes_between_members_as_percent_of_their_mean_size": 50.0}, "ωB97M-V against r²SCAN+rVV10": {"on_each_member's_sign": {"agree": 2, "disagree": 0}, "on_each_pair's_order": {"agree": 0, "disagree": 0, "too_close_to_tell": 1}, "mean_difference": 0.005, "mean_absolute_difference_as_percent_of_the_mean_size": 12.2, "mean_absolute_difference_in_changes_between_members_as_percent_of_their_mean_size": 90.0}, "RPBE against r²SCAN+rVV10": {"on_each_member's_sign": {"agree": 0, "disagree": 2}, "on_each_pair's_order": {"agree": 0, "disagree": 1}, "mean_difference": 1.23, "mean_absolute_difference_as_percent_of_the_mean_size": 333.8, "mean_absolute_difference_in_changes_between_members_as_percent_of_their_mean_size": 410.0}}}, {"quantity": "the adsorption energy, in eV", "methods_and_checks": [{"for": ["Cl"], "about": "Plane-wave PAW DFT on slabs in the DFT code, with no zero-point terms. A learned potential proposed the structures, r²SCAN+rVV10 converged them, and any other method is a single point on those. This sort of step missed our check against measurements. Against 4 measured apparent activation energies, of silanes with silica's OH and of water with Al–CH₃, with zero-point terms added, r²SCAN+rVV10 was off by 0.27 eV on average (31% of their mean size), and too low in 2. On the same structures the error was 0.26 eV (30%) in HSE06-D3(BJ), 0.28 eV (33%) in rev-vdW-DF2, 0.48 eV (56%) in RPBE. Of 5 differences over 0.3 eV between those cases, r²SCAN+rVV10 had the right sign in 3, and was off by 0.45 eV (55%) on average. One reference was measured in supercritical CO₂, and one is our slope through two measured rates. No barrier of a metal precursor, or on a nitride, was checked. As a rough test of energies, one molecule's ligand exchanges in r²SCAN+rVV10 released this share of a whole cycle's measured heat, which includes the film's condensation: 72% for Al₂O₃. RPBE has no dispersion term, so can put a state that dispersion binds, as it does a large adsorbed molecule, far too high. The methods' agreement is therefore also counted without it. A value “on a cluster” is a hybrid's on the slab, corrected to the named method on a cluster that is cut from it, and so isn't independent of that hybrid's."}, {"for": ["NEt₂"], "about": "Plane-wave PAW DFT on slabs in the DFT code, with no zero-point terms. A learned potential proposed the structures, r²SCAN+rVV10 converged them, and any other method is a single point on those. This sort of step missed our check against measurements. Against 4 measured apparent activation energies, of silanes with silica's OH and of water with Al–CH₃, with zero-point terms added, r²SCAN+rVV10 was off by 0.27 eV on average (31% of their mean size), and too low in 2. On the same structures the error was 0.26 eV (30%) in HSE06-D3(BJ), 0.28 eV (33%) in rev-vdW-DF2, 0.48 eV (56%) in RPBE. Of 5 differences over 0.3 eV between those cases, r²SCAN+rVV10 had the right sign in 3, and was off by 0.45 eV (55%) on average. One reference was measured in supercritical CO₂, and one is our slope through two measured rates. No barrier of a metal precursor, or on a nitride, was checked. As a rough test of energies, one molecule's ligand exchanges in r²SCAN+rVV10 released this share of a whole cycle's measured heat, which includes the film's condensation: 72% for Al₂O₃. RPBE has no dispersion term, so can put a state that dispersion binds, as it does a large adsorbed molecule, far too high. The methods' agreement is therefore also counted without it."}], "members": [{"member": "Cl", "note": "In its adsorbed state a bond of the gas is already over 20% longer.", "r²SCAN+rVV10": -0.65, "CCSD(T) on a cluster": -0.54, "HSE06-D3(BJ)": -0.7, "rev-vdW-DF2": -0.64, "RPBE": 0.39, "ωB97M-V": -0.67}, {"member": "NEt₂", "note": "Its own record lists a doubt.", "r²SCAN+rVV10": -0.87, "HSE06-D3(BJ)": -0.93, "rev-vdW-DF2": -0.82, "RPBE": 0.49, "ωB97M-V": -0.9}], "agreement": {"margin": 0.03, "all methods but CCSD(T) on a cluster and RPBE": {"on_each_member's_sign": {"agree": 2, "disagree": 0}, "on_each_pair's_order": {"agree": 1, "disagree": 0}}, "all methods": {"on_each_member's_sign": {"agree": 0, "disagree": 2}, "on_each_pair's_order": {"agree": 0, "disagree": 1}}, "HSE06-D3(BJ) against r²SCAN+rVV10": {"on_each_member's_sign": {"agree": 2, "disagree": 0}, "on_each_pair's_order": {"agree": 1, "disagree": 0}, "mean_difference": -0.055, "mean_absolute_difference_as_percent_of_the_mean_size": 7.2, "mean_absolute_difference_in_changes_between_members_as_percent_of_their_mean_size": 4.5}, "rev-vdW-DF2 against r²SCAN+rVV10": {"on_each_member's_sign": {"agree": 2, "disagree": 0}, "on_each_pair's_order": {"agree": 1, "disagree": 0}, "mean_difference": 0.03, "mean_absolute_difference_as_percent_of_the_mean_size": 3.9, "mean_absolute_difference_in_changes_between_members_as_percent_of_their_mean_size": 18.2}, "ωB97M-V against r²SCAN+rVV10": {"on_each_member's_sign": {"agree": 2, "disagree": 0}, "on_each_pair's_order": {"agree": 1, "disagree": 0}, "mean_difference": -0.025, "mean_absolute_difference_as_percent_of_the_mean_size": 3.3, "mean_absolute_difference_in_changes_between_members_as_percent_of_their_mean_size": 4.5}, "RPBE against r²SCAN+rVV10": {"on_each_member's_sign": {"agree": 0, "disagree": 2}, "on_each_pair's_order": {"agree": 0, "disagree": 1}, "mean_difference": 1.2, "mean_absolute_difference_as_percent_of_the_mean_size": 157.9, "mean_absolute_difference_in_changes_between_members_as_percent_of_their_mean_size": 145.5}}}, {"quantity": "the reaction energy, in eV", "methods_and_checks": [{"for": ["Cl"], "about": "Plane-wave PAW DFT on slabs in the DFT code, with no zero-point terms. A learned potential proposed the structures, r²SCAN+rVV10 converged them, and any other method is a single point on those. This sort of step missed our check against measurements. Against 4 measured apparent activation energies, of silanes with silica's OH and of water with Al–CH₃, with zero-point terms added, r²SCAN+rVV10 was off by 0.27 eV on average (31% of their mean size), and too low in 2. On the same structures the error was 0.26 eV (30%) in HSE06-D3(BJ), 0.28 eV (33%) in rev-vdW-DF2, 0.48 eV (56%) in RPBE. Of 5 differences over 0.3 eV between those cases, r²SCAN+rVV10 had the right sign in 3, and was off by 0.45 eV (55%) on average. One reference was measured in supercritical CO₂, and one is our slope through two measured rates. No barrier of a metal precursor, or on a nitride, was checked. As a rough test of energies, one molecule's ligand exchanges in r²SCAN+rVV10 released this share of a whole cycle's measured heat, which includes the film's condensation: 72% for Al₂O₃. RPBE has no dispersion term, so can put a state that dispersion binds, as it does a large adsorbed molecule, far too high. The methods' agreement is therefore also counted without it. A value “on a cluster” is a hybrid's on the slab, corrected to the named method on a cluster that is cut from it, and so isn't independent of that hybrid's."}, {"for": ["NEt₂"], "about": "Plane-wave PAW DFT on slabs in the DFT code, with no zero-point terms. A learned potential proposed the structures, r²SCAN+rVV10 converged them, and any other method is a single point on those. This sort of step missed our check against measurements. Against 4 measured apparent activation energies, of silanes with silica's OH and of water with Al–CH₃, with zero-point terms added, r²SCAN+rVV10 was off by 0.27 eV on average (31% of their mean size), and too low in 2. On the same structures the error was 0.26 eV (30%) in HSE06-D3(BJ), 0.28 eV (33%) in rev-vdW-DF2, 0.48 eV (56%) in RPBE. Of 5 differences over 0.3 eV between those cases, r²SCAN+rVV10 had the right sign in 3, and was off by 0.45 eV (55%) on average. One reference was measured in supercritical CO₂, and one is our slope through two measured rates. No barrier of a metal precursor, or on a nitride, was checked. As a rough test of energies, one molecule's ligand exchanges in r²SCAN+rVV10 released this share of a whole cycle's measured heat, which includes the film's condensation: 72% for Al₂O₃. RPBE has no dispersion term, so can put a state that dispersion binds, as it does a large adsorbed molecule, far too high. The methods' agreement is therefore also counted without it."}], "members": [{"member": "Cl", "note": "In its adsorbed state a bond of the gas is already over 20% longer.", "r²SCAN+rVV10": -0.43, "HSE06-D3(BJ)": -0.52, "rev-vdW-DF2": -0.39, "RPBE": 0.17, "ωB97M-V": -0.53}, {"member": "NEt₂", "note": "Its own record lists a doubt.", "r²SCAN+rVV10": -1.05, "HSE06-D3(BJ)": -1.09, "rev-vdW-DF2": -0.95, "RPBE": -0.43, "ωB97M-V": -1.04}], "agreement": {"margin": 0.03, "all methods but RPBE": {"on_each_member's_sign": {"agree": 2, "disagree": 0}, "on_each_pair's_order": {"agree": 1, "disagree": 0}}, "all methods": {"on_each_member's_sign": {"agree": 1, "disagree": 1}, "on_each_pair's_order": {"agree": 1, "disagree": 0}}, "HSE06-D3(BJ) against r²SCAN+rVV10": {"on_each_member's_sign": {"agree": 2, "disagree": 0}, "on_each_pair's_order": {"agree": 1, "disagree": 0}, "mean_difference": -0.065, "mean_absolute_difference_as_percent_of_the_mean_size": 8.8, "mean_absolute_difference_in_changes_between_members_as_percent_of_their_mean_size": 8.1}, "rev-vdW-DF2 against r²SCAN+rVV10": {"on_each_member's_sign": {"agree": 2, "disagree": 0}, "on_each_pair's_order": {"agree": 1, "disagree": 0}, "mean_difference": 0.07, "mean_absolute_difference_as_percent_of_the_mean_size": 9.5, "mean_absolute_difference_in_changes_between_members_as_percent_of_their_mean_size": 9.7}, "ωB97M-V against r²SCAN+rVV10": {"on_each_member's_sign": {"agree": 2, "disagree": 0}, "on_each_pair's_order": {"agree": 1, "disagree": 0}, "mean_difference": -0.045, "mean_absolute_difference_as_percent_of_the_mean_size": 7.4, "mean_absolute_difference_in_changes_between_members_as_percent_of_their_mean_size": 17.7}, "RPBE against r²SCAN+rVV10": {"on_each_member's_sign": {"agree": 1, "disagree": 1}, "on_each_pair's_order": {"agree": 1, "disagree": 0}, "mean_difference": 0.61, "mean_absolute_difference_as_percent_of_the_mean_size": 82.4, "mean_absolute_difference_in_changes_between_members_as_percent_of_their_mean_size": 3.2}}}]}